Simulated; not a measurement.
{"material": "ZrO2 with Si on 12.5% of the cation sites, with the dopants filling adjacent cation planes in turn, normal to the polar phase's b axis, stress-free", "series": ["ZrO2 with 4 Si on cation sites, in a cell of 32 formula units, stress-free: the dopants' arrangement changes", "ZrO2 with n Si on cation sites, in a cell of 32 formula units, with the dopants filling adjacent cation planes in turn, normal to the polar phase's b axis, stress-free: the number n changes", "ZrO2 with 4 X on cation sites, in a cell of 32 formula units, with the dopants filling adjacent cation planes in turn, normal to the polar phase's b axis, stress-free: the element X changes"], "method": "Plane-wave PAW DFT in our DFT code, with static nuclei, in a neutral periodic cell of 32 formula units, Zr28Si4O64. Structures were searched with the learned potential PET-MAD, which also proposed the steps, and relaxed on r²SCAN+rVV10's forces at the k-point (¼, ¼, ¼). Values in r²SCAN, PBEsol and LDA are each relaxed again in that functional, on its own lattice, and HSE06's are single points on the r²SCAN+rVV10 structures. Energies, gaps and charges are taken on four k-points that include Γ, after a search for lower electronic states, which also tries spin in the main method, and in the others if the gap is narrow. A gap is between the last filled and the first empty level there, a defect's included. The smooth cutoff is centred at 570 eV, or 510 eV in HSE06. The cell's edges are free and its angles held, but for the monoclinic phase's own. The polar phase's long axis is a, its polar and spacer layers alternate along b, and its polar axis is c. Space groups are those of the pure oxides. Each phase was tested for a plateau by relaxing its atoms further, towards 0.001 eV/Å, and then its cell if they moved, and any fall of over 0.5 meV per formula unit was kept. Coordinations are Hoppe's effective ones, with their weighted bond lengths. The search for the tetragonal phase leans against forms in which Hf and Zr lose their eighth bond, and of two searches for a sevenfold phase, one that keeps it whole is preferred to one that half collapses. Two cells' levels are lined up by the mean electrostatic potential at their O atoms. There is no vibrational, surface or interface energy.", "known_errors": ["The checks against measurements give mean differences, for r²SCAN+rVV10 unless another method is named. Our marks were set beforehand. A value's is in brackets, and changes between compositions or stresses have to be within 50% of their size, with 80% going the right way.", "The polar phase's lattice constants, against measured ones of HfO2 with Ce, Y or Zr and of ZrO2: 0.6% off on 16 values (mark 1%). This met our marks.", "The HSE06 gap, against a film of Hf0.5Zr0.5O2: 6% too high on 1 value (mark 10%). This met our marks.", "The tetragonal phase's energy over the monoclinic's at 0 K, against the heats of that change in hot HfO2 and ZrO2: 28% too high on 2 values (mark 30%); the change is 98% off. This missed our marks.", "Whether the dopants with which one lab found a high remanent polarisation (Y, La, Sr, Ba, Nd, Sm and Er) favour polar over monoclinic HfO2, at 6.25%, more than those with a low one (Al, Ga, In, Mg, Co and Ni): 42 of 42 pairs go the right way. This met our marks. The order within either group wasn't tested.", "Which way HfO2's phases move with more Y, Sr, Ba, Mg or Ce, against experiment: 5 of 6 go the right way. This met our marks. The wrong one is Mg's.", "Other dopants weren't checked, nor the effects of vacancies or strain.", "VASP's r²SCAN+rVV10 differs by 6% on 23 energies (of 36 meV per formula unit on average).", "In undoped crystals, on 33 energies (of 47 meV per formula unit on average), the differences from the RPA are 6% for r²SCAN+rVV10, 33% for r²SCAN, 13% for PBEsol, 35% for LDA and 50% for HSE06.", "A doped cell's stress-free phases are searched twice, the second time harder. So a lower form may remain.", "Another quasi-random arrangement of the dopants changed 84 energies between phases by 24% on average, and 28 meV per formula unit at most."], "doubts": ["Some of these results are doubtful; see the notes after them."], "energy_over_the_antipolar_phase_meV_per_formula_unit": {"tetragonal (P4₂/nmc)": {"r²SCAN+rVV10": -174.4, "PBEsol": -158.5, "LDA": -176.6, "HSE06": -169.6, "methods_agree_on_the_sign": "yes among these, but there is no value in r²SCAN"}}, "lowest_of_these": {"r²SCAN+rVV10": "tetragonal", "PBEsol": "tetragonal", "LDA": "tetragonal", "HSE06": "tetragonal"}, "phases": {"polar orthorhombic (Pca2₁)": {"search": "PET-MAD relaxed 27 starts, of which 0 kept this phase, and r²SCAN+rVV10 refined 2.", "not_found": "In r²SCAN+rVV10 it relaxed to a structure nearer to the tetragonal phase. It ended 0.26 Å rms from the pure tetragonal phase, with 0 atoms over 0.7 Å from its sites, and 14% of the way to the monoclinic phase. That end lies at -174.4 meV per formula unit from the antipolar phase."}, "monoclinic (P2₁/c)": {"search": "PET-MAD relaxed 51 starts, of which 50 kept this phase, and r²SCAN+rVV10 refined 2.", "not_found": "In r²SCAN+rVV10 it relaxed to a structure nearer to the tetragonal phase. It ended 0.26 Å rms from the pure tetragonal phase, with 0 atoms over 0.7 Å from its sites, and 14% of the way to the monoclinic phase. That end lies at -174.4 meV per formula unit from the antipolar phase."}, "antipolar orthorhombic (Pbca)": {"search": "PET-MAD relaxed 67 starts, of which 67 kept this phase, and r²SCAN+rVV10 refined 5.", "r²SCAN+rVV10": {"a_b_c_A": [5.207, 4.976, 5.099], "volume_per_cation_site_A3": 33.03, "by_element": {"Si": {"coordination": 4.3, "bond_A": 1.702, "bader_charge_e": 3.3}, "Zr": {"coordination": 6.6, "bond_A": 2.143, "bader_charge_e": 2.69}, "O": {"coordination": 2.8, "bond_A": 2.035, "bader_charge_e": -1.38}}}, "PBEsol": {"a_b_c_A": [5.196, 4.965, 5.084]}, "LDA": {"a_b_c_A": [5.152, 4.924, 5.031]}, "gap_eV": {"r²SCAN+rVV10": 3.7, "PBEsol": 3.21, "LDA": 3.2, "HSE06": 4.84}}, "tetragonal (P4₂/nmc)": {"search": "PET-MAD relaxed 67 starts, of which 67 kept this phase, and r²SCAN+rVV10 refined 2.", "r²SCAN+rVV10": {"a_b_c_A": [5.131, 4.994, 5.084], "volume_per_cation_site_A3": 32.57, "by_element": {"Si": {"coordination": 4.0, "bond_A": 1.665, "bader_charge_e": 3.31}, "Zr": {"coordination": 6.9, "bond_A": 2.159, "bader_charge_e": 2.71}, "O": {"coordination": 2.8, "bond_A": 2.027, "bader_charge_e": -1.39}}, "rms_shift_from_the_pure_phase_A": 0.26, "share_of_Hf_and_Zr_with_eight_bonds_of_those_that_vacancies_allow": 1}, "r²SCAN": {"a_b_c_A": [5.168, 5.004, 5.082]}, "PBEsol": {"a_b_c_A": [5.086, 4.985, 5.098]}, "LDA": {"a_b_c_A": [5.051, 4.948, 5.05]}, "gap_eV": {"r²SCAN+rVV10": 4.35, "r²SCAN": 4.37, "PBEsol": 3.84, "LDA": 3.88, "HSE06": 5.54}}, "non-polar orthorhombic (Pbcn)": {"search": "PET-MAD relaxed 27 starts, of which 0 kept this phase, and r²SCAN+rVV10 refined 2.", "not_found": "In r²SCAN+rVV10 it relaxed to a structure nearer to the tetragonal phase. It ended 0.26 Å rms from the pure tetragonal phase, with 0 atoms over 0.7 Å from its sites, and 14% of the way to the monoclinic phase. That end lies at -174.4 meV per formula unit from the antipolar phase."}}, "r²SCAN+rVV10_structure_of_the_polar_start's_end": {"cell_A": [[10.167, 0.0, 0.0], [0.0, 9.988, 0.0], [0.0, 0.0, 10.263]], "fractional_positions": {"Si": "0.9998 0.9999 0.0233; 0.9999 0.9999 0.5165; 0.2536 0.9999 0.7699; 0.7461 0.9999 0.7699", "Zr": "0.9998 0.2540 0.2699; 0.9998 0.2312 0.7699; 0.9998 0.4999 0.0135; 0.9999 0.4999 0.5263; 0.9998 0.7459 0.2699; 0.9998 0.7686 0.7699; 0.2481 0.9999 0.2699; 0.2433 0.2445 0.0244; 0.2541 0.2458 0.5251; 0.2493 0.4999 0.2699; 0.2415 0.4999 0.7699; 0.2541 0.7540 0.0147; 0.2432 0.7554 0.5153; 0.4998 0.9999 0.0173; 0.4998 0.9999 0.5225; 0.4998 0.2503 0.2699; 0.4999 0.2523 0.7699; 0.4998 0.4999 0.0169; 0.4998 0.4999 0.5229; 0.4998 0.7495 0.2699; 0.4998 0.7475 0.7699; 0.7515 0.9999 0.2699; 0.7456 0.2458 0.0147; 0.7564 0.2444 0.5153; 0.7503 0.4999 0.2699; 0.7581 0.4999 0.7698; 0.7564 0.7554 0.0244; 0.7456 0.7540 0.5250", "O": "0.1467 0.1499 0.1844; 0.1070 0.0932 0.4327; 0.1669 0.1176 0.6944; 0.0777 0.1188 0.9400; 0.1179 0.3860 0.1261; 0.1362 0.3592 0.3790; 0.1122 0.3645 0.6293; 0.1346 0.3642 0.8767; 0.1362 0.6406 0.1608; 0.1179 0.6138 0.4137; 0.1346 0.6356 0.6631; 0.1121 0.6353 0.9104; 0.1069 0.9066 0.1071; 0.1467 0.8500 0.3554; 0.0777 0.8810 0.5998; 0.1669 0.8822 0.8453; 0.3848 0.1254 0.1247; 0.3607 0.1289 0.3775; 0.4115 0.1517 0.6179; 0.3427 0.0938 0.8708; 0.3652 0.3716 0.1627; 0.3830 0.3743 0.4137; 0.3633 0.3865 0.6618; 0.3870 0.3556 0.9140; 0.3829 0.6255 0.1261; 0.3652 0.6282 0.3771; 0.3869 0.6442 0.6258; 0.3632 0.6133 0.8781; 0.3607 0.8710 0.1623; 0.3849 0.8744 0.4150; 0.3427 0.9061 0.6689; 0.4114 0.8482 0.9218; 0.6389 0.1289 0.1623; 0.6148 0.1253 0.4150; 0.6570 0.0938 0.6690; 0.5882 0.1517 0.9218; 0.6167 0.3743 0.1261; 0.6344 0.3716 0.3772; 0.6128 0.3556 0.6258; 0.6365 0.3865 0.8781; 0.6344 0.6282 0.1627; 0.6166 0.6255 0.4137; 0.6364 0.6134 0.6617; 0.6127 0.6442 0.9140; 0.6148 0.8744 0.1247; 0.6389 0.8709 0.3775; 0.5882 0.8482 0.6180; 0.6570 0.9060 0.8708; 0.8927 0.0932 0.1071; 0.8530 0.1499 0.3554; 0.9220 0.1188 0.5998; 0.8328 0.1175 0.8453; 0.8635 0.3592 0.1608; 0.8817 0.3860 0.4138; 0.8651 0.3642 0.6632; 0.8875 0.3644 0.9104; 0.8816 0.6138 0.1260; 0.8634 0.6407 0.3789; 0.8875 0.6353 0.6293; 0.8650 0.6356 0.8766; 0.8529 0.8499 0.1844; 0.8927 0.9066 0.4326; 0.8327 0.8822 0.6944; 0.9220 0.8810 0.9399"}}, "notes_on_the_results": {"doubts": ["In r²SCAN, the antipolar phase distorted past our own limits for counting it as that phase. It ended 0.29 Å rms from the pure antipolar phase, with 4 atoms over 0.7 Å from its sites, and 11% of the way to the monoclinic phase."]}, "run_times": ["one phase's search with PET-MAD, and its r²SCAN+rVV10 relaxations in our DFT code, 10 runs (96 atoms): 156 to 940 s each on 8 vCPUs (AMD EPYC, Intel Xeon).", "tighter r²SCAN+rVV10 relaxations of the phases in our DFT code, 2 runs (96 atoms): 61 to 290 s each on 8 vCPUs (Intel Xeon).", "r²SCAN+rVV10 single points in our DFT code, with a search for lower electronic states and Bader charges (96 atoms): 846 s on 8 vCPUs (Intel Xeon).", "the phases, bands and saddle relaxed again in r²SCAN, in our DFT code, with steps from PET-MAD (96 atoms): 190 s on 8 vCPUs (Intel Xeon).", "tighter r²SCAN relaxations of the phases in our DFT code (96 atoms): 108 s on 8 vCPUs (Intel Xeon).", "r²SCAN single points in our DFT code, with a search for lower electronic states (96 atoms): 106 s on 8 vCPUs (Intel Xeon).", "the phases, bands and saddle relaxed again in PBEsol, in our DFT code, with steps from PET-MAD (96 atoms): 380 s on 8 vCPUs (Intel Xeon).", "tighter PBEsol relaxations of the phases in our DFT code (96 atoms): 128 s on 8 vCPUs (Intel Xeon).", "PBEsol single points in our DFT code, with a search for lower electronic states (96 atoms): 75 s on 8 vCPUs (Intel Xeon).", "the phases, bands and saddle relaxed again in LDA, in our DFT code, with steps from PET-MAD (96 atoms): 136 s on 8 vCPUs (AMD EPYC).", "tighter LDA relaxations of the phases in our DFT code (96 atoms): 80 s on 8 vCPUs (AMD EPYC).", "LDA single points in our DFT code, with a search for lower electronic states (96 atoms): 78 s on 8 vCPUs (Intel Xeon).", "HSE06 single points in our DFT code, with a search for lower electronic states (96 atoms): 316 s on 16 vCPUs (AMD EPYC)."]}